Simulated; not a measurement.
{"series": "Responses to fields and strains: Al0.75Sc0.25N with 2 X on cation sites and 2 Zr on cation sites, in a cell of 48 formula units, stress-free", "what_changes": "the element X", "about": "These values are gathered from the members' own records, and the series may have further members that aren't given here. A pair of members is compared in the methods that have both. The methods disagree on it if two put it in opposite orders, each by more than any stated margin, and it's otherwise too close to tell if one is within that margin. Signs are counted likewise. A percentage is null where the mean size is within the margin. Agreement between methods doesn't show that they're right.", "quantities": [{"quantity": "the wurtzite phase's static permittivity along c", "methods_and_checks": ["DFT, for one domain at 0 K, from structures that the learned potential PET-MAD proposed. Each functional has its own relaxations. Against measurements, the static permittivity of stress-free cells in r²SCAN+rVV10 had errors of −35 to +15% (9 values) in AlN and its alloys."], "members": [{"member": "Mg", "r²SCAN+rVV10": 12.85, "r²SCAN": 12.85, "PBEsol": 13.83, "LDA": 13.63, "HSE06": 12.74}, {"member": "Ca", "r²SCAN+rVV10": 13.05, "r²SCAN": 13.08, "PBEsol": 14.02, "LDA": 13.79, "HSE06": 12.93}, {"member": "Zn", "r²SCAN+rVV10": 12.95, "r²SCAN": 12.96, "PBEsol": 13.93, "LDA": 13.73, "HSE06": 12.82}], "agreement": {"margin": 0.05, "all methods": {"on_each_member's_sign": {"agree": 3, "disagree": 0}, "on_each_pair's_order": {"agree": 3, "disagree": 0}}, "r²SCAN against r²SCAN+rVV10": {"on_each_member's_sign": {"agree": 3, "disagree": 0}, "on_each_pair's_order": {"agree": 3, "disagree": 0}, "mean_difference": 0.0133, "mean_absolute_difference_as_percent_of_the_mean_size": 0.1, "mean_absolute_difference_in_changes_between_members_as_percent_of_their_mean_size": 15.0}, "PBEsol against r²SCAN+rVV10": {"on_each_member's_sign": {"agree": 3, "disagree": 0}, "on_each_pair's_order": {"agree": 3, "disagree": 0}, "mean_difference": 0.977, "mean_absolute_difference_as_percent_of_the_mean_size": 7.5, "mean_absolute_difference_in_changes_between_members_as_percent_of_their_mean_size": 5.0}, "LDA against r²SCAN+rVV10": {"on_each_member's_sign": {"agree": 3, "disagree": 0}, "on_each_pair's_order": {"agree": 3, "disagree": 0}, "mean_difference": 0.767, "mean_absolute_difference_as_percent_of_the_mean_size": 5.9, "mean_absolute_difference_in_changes_between_members_as_percent_of_their_mean_size": 20.0}, "HSE06 against r²SCAN+rVV10": {"on_each_member's_sign": {"agree": 3, "disagree": 0}, "on_each_pair's_order": {"agree": 3, "disagree": 0}, "mean_difference": -0.12, "mean_absolute_difference_as_percent_of_the_mean_size": 0.9, "mean_absolute_difference_in_changes_between_members_as_percent_of_their_mean_size": 10.0}}}, {"quantity": "the wurtzite phase's e33, in C/m²", "methods_and_checks": ["DFT, for one domain at 0 K, from structures that the learned potential PET-MAD proposed. Each functional has its own relaxations. Against measurements, the constants e of stress-free cells in r²SCAN+rVV10 had errors of −13 to +24% (14 values) in AlN and its alloys."], "members": [{"member": "Mg", "r²SCAN+rVV10": 2.41, "r²SCAN": 2.32, "PBEsol": 2.57, "LDA": 2.72, "HSE06": 2.43}, {"member": "Ca", "r²SCAN+rVV10": 2.31, "r²SCAN": 2.23, "PBEsol": 2.47, "LDA": 2.59, "HSE06": 2.32}, {"member": "Zn", "r²SCAN+rVV10": 2.37, "r²SCAN": 2.27, "PBEsol": 2.53, "LDA": 2.68, "HSE06": 2.38}], "agreement": {"margin": 0.015, "all methods": {"on_each_member's_sign": {"agree": 3, "disagree": 0}, "on_each_pair's_order": {"agree": 3, "disagree": 0}}, "r²SCAN against r²SCAN+rVV10": {"on_each_member's_sign": {"agree": 3, "disagree": 0}, "on_each_pair's_order": {"agree": 3, "disagree": 0}, "mean_difference": -0.09, "mean_absolute_difference_as_percent_of_the_mean_size": 3.8, "mean_absolute_difference_in_changes_between_members_as_percent_of_their_mean_size": 20.0}, "PBEsol against r²SCAN+rVV10": {"on_each_member's_sign": {"agree": 3, "disagree": 0}, "on_each_pair's_order": {"agree": 3, "disagree": 0}, "mean_difference": 0.16, "mean_absolute_difference_as_percent_of_the_mean_size": 6.8, "mean_absolute_difference_in_changes_between_members_as_percent_of_their_mean_size": 0.0}, "LDA against r²SCAN+rVV10": {"on_each_member's_sign": {"agree": 3, "disagree": 0}, "on_each_pair's_order": {"agree": 3, "disagree": 0}, "mean_difference": 0.3, "mean_absolute_difference_as_percent_of_the_mean_size": 12.7, "mean_absolute_difference_in_changes_between_members_as_percent_of_their_mean_size": 30.0}, "HSE06 against r²SCAN+rVV10": {"on_each_member's_sign": {"agree": 3, "disagree": 0}, "on_each_pair's_order": {"agree": 3, "disagree": 0}, "mean_difference": 0.0133, "mean_absolute_difference_as_percent_of_the_mean_size": 0.6, "mean_absolute_difference_in_changes_between_members_as_percent_of_their_mean_size": 10.0}}}, {"quantity": "the wurtzite phase's d33 with its plane clamped, in pm/V", "methods_and_checks": ["DFT, for one domain at 0 K, from structures that the learned potential PET-MAD proposed. Each functional has its own relaxations. Against measurements, the constants d of stress-free cells in r²SCAN+rVV10 had errors of −22 to +28% (9 values) in AlN and its alloys."], "members": [{"member": "Mg", "r²SCAN+rVV10": 10.76, "r²SCAN": 10.22, "PBEsol": 12.96, "LDA": 13.45, "HSE06": 10.95}, {"member": "Ca", "r²SCAN+rVV10": 10.19, "r²SCAN": 9.79, "PBEsol": 12.22, "LDA": 12.51, "HSE06": 10.36}, {"member": "Zn", "r²SCAN+rVV10": 10.29, "r²SCAN": 9.76, "PBEsol": 12.32, "LDA": 12.81, "HSE06": 10.44}], "agreement": {"margin": 0.05, "all methods": {"on_each_member's_sign": {"agree": 3, "disagree": 0}, "on_each_pair's_order": {"agree": 2, "disagree": 0, "too_close_to_tell": 1}}, "r²SCAN against r²SCAN+rVV10": {"on_each_member's_sign": {"agree": 3, "disagree": 0}, "on_each_pair's_order": {"agree": 2, "disagree": 0, "too_close_to_tell": 1}, "mean_difference": -0.49, "mean_absolute_difference_as_percent_of_the_mean_size": 4.7, "mean_absolute_difference_in_changes_between_members_as_percent_of_their_mean_size": 24.6}, "PBEsol against r²SCAN+rVV10": {"on_each_member's_sign": {"agree": 3, "disagree": 0}, "on_each_pair's_order": {"agree": 3, "disagree": 0}, "mean_difference": 2.09, "mean_absolute_difference_as_percent_of_the_mean_size": 20.0, "mean_absolute_difference_in_changes_between_members_as_percent_of_their_mean_size": 29.8}, "LDA against r²SCAN+rVV10": {"on_each_member's_sign": {"agree": 3, "disagree": 0}, "on_each_pair's_order": {"agree": 3, "disagree": 0}, "mean_difference": 2.51, "mean_absolute_difference_as_percent_of_the_mean_size": 24.1, "mean_absolute_difference_in_changes_between_members_as_percent_of_their_mean_size": 64.9}, "HSE06 against r²SCAN+rVV10": {"on_each_member's_sign": {"agree": 3, "disagree": 0}, "on_each_pair's_order": {"agree": 3, "disagree": 0}, "mean_difference": 0.17, "mean_absolute_difference_as_percent_of_the_mean_size": 1.6, "mean_absolute_difference_in_changes_between_members_as_percent_of_their_mean_size": 7.0}}}, {"quantity": "the wurtzite phase's thickness coupling kt², in %", "methods_and_checks": ["DFT, for one domain at 0 K, from structures that the learned potential PET-MAD proposed. Each functional has its own relaxations. Against measurements, the coupling of stress-free cells in r²SCAN+rVV10 had errors of −4 to +94% (7 values) in AlN and its alloys."], "members": [{"member": "Mg", "r²SCAN+rVV10": 18.6, "r²SCAN": 17.2, "PBEsol": 21.4, "LDA": 23.3, "HSE06": 19.1}, {"member": "Ca", "r²SCAN+rVV10": 16.9, "r²SCAN": 15.9, "PBEsol": 19.5, "LDA": 21.0, "HSE06": 17.4}, {"member": "Zn", "r²SCAN+rVV10": 17.5, "r²SCAN": 16.2, "PBEsol": 20.1, "LDA": 22.0, "HSE06": 18.0}], "agreement": {"margin": 0.15, "all methods": {"on_each_member's_sign": {"agree": 3, "disagree": 0}, "on_each_pair's_order": {"agree": 3, "disagree": 0}}, "r²SCAN against r²SCAN+rVV10": {"on_each_member's_sign": {"agree": 3, "disagree": 0}, "on_each_pair's_order": {"agree": 3, "disagree": 0}, "mean_difference": -1.23, "mean_absolute_difference_as_percent_of_the_mean_size": 7.0, "mean_absolute_difference_in_changes_between_members_as_percent_of_their_mean_size": 23.5}, "PBEsol against r²SCAN+rVV10": {"on_each_member's_sign": {"agree": 3, "disagree": 0}, "on_each_pair's_order": {"agree": 3, "disagree": 0}, "mean_difference": 2.67, "mean_absolute_difference_as_percent_of_the_mean_size": 15.1, "mean_absolute_difference_in_changes_between_members_as_percent_of_their_mean_size": 11.8}, "LDA against r²SCAN+rVV10": {"on_each_member's_sign": {"agree": 3, "disagree": 0}, "on_each_pair's_order": {"agree": 3, "disagree": 0}, "mean_difference": 4.43, "mean_absolute_difference_as_percent_of_the_mean_size": 25.1, "mean_absolute_difference_in_changes_between_members_as_percent_of_their_mean_size": 35.3}, "HSE06 against r²SCAN+rVV10": {"on_each_member's_sign": {"agree": 3, "disagree": 0}, "on_each_pair's_order": {"agree": 3, "disagree": 0}, "mean_difference": 0.5, "mean_absolute_difference_as_percent_of_the_mean_size": 2.8, "mean_absolute_difference_in_changes_between_members_as_percent_of_their_mean_size": 0.0}}}, {"quantity": "the wurtzite phase's C33, in GPa", "methods_and_checks": ["DFT, for one domain at 0 K, from structures that the learned potential PET-MAD proposed. Each functional has its own relaxations. Against measurements, the stiffness of stress-free cells in r²SCAN+rVV10 had errors of −16 to +14% (19 values) in AlN and its alloys."], "members": [{"member": "Mg", "r²SCAN+rVV10": 224.0, "r²SCAN": 227.0, "PBEsol": 199.0, "LDA": 202.0, "HSE06": 222.0}, {"member": "Ca", "r²SCAN+rVV10": 226.0, "r²SCAN": 228.0, "PBEsol": 202.0, "LDA": 207.0, "HSE06": 224.0}, {"member": "Zn", "r²SCAN+rVV10": 230.0, "r²SCAN": 233.0, "PBEsol": 205.0, "LDA": 209.0, "HSE06": 228.0}], "agreement": {"margin": 1.5, "all methods": {"on_each_member's_sign": {"agree": 3, "disagree": 0}, "on_each_pair's_order": {"agree": 2, "disagree": 0, "too_close_to_tell": 1}}, "r²SCAN against r²SCAN+rVV10": {"on_each_member's_sign": {"agree": 3, "disagree": 0}, "on_each_pair's_order": {"agree": 2, "disagree": 0, "too_close_to_tell": 1}, "mean_difference": 2.67, "mean_absolute_difference_as_percent_of_the_mean_size": 1.2, "mean_absolute_difference_in_changes_between_members_as_percent_of_their_mean_size": 16.7}, "PBEsol against r²SCAN+rVV10": {"on_each_member's_sign": {"agree": 3, "disagree": 0}, "on_each_pair's_order": {"agree": 3, "disagree": 0}, "mean_difference": -24.7, "mean_absolute_difference_as_percent_of_the_mean_size": 10.9, "mean_absolute_difference_in_changes_between_members_as_percent_of_their_mean_size": 16.7}, "LDA against r²SCAN+rVV10": {"on_each_member's_sign": {"agree": 3, "disagree": 0}, "on_each_pair's_order": {"agree": 3, "disagree": 0}, "mean_difference": -20.7, "mean_absolute_difference_as_percent_of_the_mean_size": 9.1, "mean_absolute_difference_in_changes_between_members_as_percent_of_their_mean_size": 50.0}, "HSE06 against r²SCAN+rVV10": {"on_each_member's_sign": {"agree": 3, "disagree": 0}, "on_each_pair's_order": {"agree": 3, "disagree": 0}, "mean_difference": -2.0, "mean_absolute_difference_as_percent_of_the_mean_size": 0.9, "mean_absolute_difference_in_changes_between_members_as_percent_of_their_mean_size": 0.0}}}]}